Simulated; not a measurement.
{"formula": "YCo2Ge2", "space_group": "P4/nmm", "property": "electric field gradients and quadrupole couplings", "method": {"name": "r²SCAN", "program": "dft", "known_error": "In our tests on 74 crystals, none a known magnet or with a U, 83 quadrupole couplings lay typically 10% from the measured ones, but small ones can be far off, and in four salts with nearly degenerate d orbitals Fe's Mössbauer splittings were mostly 1.6 to 3 times too large."}, "notes": ["The gradients are for atoms at rest. Vzz is the tensor's principal value of largest size. A coupling is the size of eQVzz/h, for the isotope's tabulated quadrupole moment Q (Stone, IAEA, INDC(NDS)-0833, 2021). A site's number counts its element's sites in the structure's order.", "The gradients are those of the magnetic state, whose order, uneven filling of the orbitals or slight distortion can give a site a gradient or an asymmetry that the structure's symmetry forbids. Where it makes a site's atoms differ, the largest is given. An NQR line leaves out the hyperfine field of that order, which would split it.", "The remaining notes are on the crystal's structure and ground state.", "r²SCAN puts the magnetic metals Cr, Fe and Co too low in energy beside many of their compounds, so one that has been made can seem unstable, most of all where that element is among its competing phases.", "r²SCAN can give a metal moments that are too large, or that the real one lacks, and can choose the wrong order."], "caution": "Some of these results are doubtful; see the notes after them.", "structure": {"origin_choice": 2, "cell": {"a": 4.039, "c": 9.662}, "sites": [["Y", "2c", 0.25, 0.25, 0.254], ["Co", "2a", 0.75, 0.25, 0], ["Co", "2c", 0.25, 0.25, 0.6239], ["Ge", "2b", 0.75, 0.25, 0.5], ["Ge", "2c", 0.25, 0.25, 0.865]], "relaxed_in": "r²SCAN", "starting_structure": "a calculated one from the Alexandria database"}, "values": {"sites": {"Y": {"Vzz_1e21_V_per_m2": 1.92, "asymmetry": 0.24}, "Co1": {"Vzz_1e21_V_per_m2": 1.58, "asymmetry": 0.63, "Vzz_axis": "at right angles to c", "isotope": "59Co", "quadrupole_coupling_size_MHz": 16.0, "highest_NQR_line_MHz": 3.3}, "Co2": {"Vzz_1e21_V_per_m2": -1.26, "asymmetry": 0.38, "Vzz_axis": "along c (towards a neighbouring Ge)", "isotope": "59Co", "quadrupole_coupling_size_MHz": 12.8, "highest_NQR_line_MHz": 2.7}, "Ge1": {"Vzz_1e21_V_per_m2": -6.67, "asymmetry": 0.06, "isotope": "73Ge", "quadrupole_coupling_size_MHz": 31.6, "highest_NQR_line_MHz": 5.27}, "Ge2": {"Vzz_1e21_V_per_m2": -1.6, "asymmetry": 0.01, "isotope": "73Ge", "quadrupole_coupling_size_MHz": 7.6, "highest_NQR_line_MHz": 1.27}}}, "ground_state": {"method": "r²SCAN", "program": "dft", "energy_above_hull_meV_per_atom": 73, "magnetic_order": "antiferromagnetic"}, "notes_on_the_results": {"notes": ["By Löwdin's projections, Co1's d orbitals hold 7.85 electrons, and dxy + dx²−y² − (dxz + dyz)/2 − dz² is +0.09, with z along the axis of Vzz; Co2's d orbitals hold 8.06 electrons, and dxy + dx²−y² − (dxz + dyz)/2 − dz² is −0.05, with z along the axis of Vzz. These counts move charge from anions to cations, so they compare only between sites with like neighbours, and to about 0.03 electron. A positive imbalance makes Vzz more positive, but uneven p orbitals, which aren't counted, often outweigh it.", "At Y, Ge1 and Ge2, a coarser mesh of k-points may change the gradient by up to a quarter, or by 0.04 × 10²¹ V/m² where it is small.", "The remaining notes are on the crystal's structure and ground state.", "The crystal lies 73 meV per atom above another structure of this formula, one from the Materials Project in space group I4/mmm.", "In its magnetic order, a distortion strains the crystal by up to 0.5%, which is averaged out in the structure that is given."]}, "run_times": {"this_property": ["r²SCAN single point with electric field gradients, 2 runs (20 atoms, spin-polarised): 75 s (288 k-points) and 3.1 min (720 k-points) on 16 vCPUs (AMD EPYC).", "r²SCAN single point (20 atoms, 288 k-points, spin-polarised): 1.7 min on 16 vCPUs (AMD EPYC).", "Together these used 98 vCPU-minutes."]}}